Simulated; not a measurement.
{"formula": "SeS", "space_group": "P1", "property": "Seebeck coefficient against doping and temperature", "of": {"carriers": "electrons"}, "method": {"name": "Boltzmann equation at a constant relaxation time, on HSE06's bands with spin–orbit coupling, as our own script fitted them to its levels and r²SCAN's", "program": "The DFT code and BoltzTraP2 26.3.1", "known_error": "In our only tests with gaps over 1 eV in r²SCAN, on three oxides and TiCoSb, whose gaps reach 2.2 eV, it fell short of all 14 measured coefficients, typically by a third. Our checks add no k-points between the lines that a note describes, so a value can occasionally be off by several times what they show, above all where many bands cross near an edge, as in a supercell."}, "notes": ["Each mass is that of one parabolic band with as many electrons and the same conductivity or Seebeck coefficient.", "The values without an axis are for grains of all orientations side by side. In so low a symmetry the axes are the conductivity's principal ones, which are found anew at each doping and temperature.", "While one sign of carrier conducts, the coefficient depends on how the relaxation time changes with energy, and not on its length. The second set of values has scattering in proportion to the density of states, which in doped crystals missed measurements by more, nearly always falling short, and sometimes had the wrong sign.", "Doping only moves the Fermi level in the static crystal's bands, which is crude at 10²¹ per cm³. Phonon drag and polarons are left out, and whether the crystal can be so doped or so heated isn't calculated.", "The remaining notes are on the crystal's structure and ground state.", "The gap in r²SCAN+rVV10 is typically 20 to 30% too narrow, by our tests."], "structure": {"cell": {"a": 4.273, "b": 4.34, "c": 9.434, "alpha": 89.98, "beta": 90.27, "gamma": 118.15}, "sites": [["Se", "1a", 0, 0, 0], ["Se", "1a", 0.0042, 0.0058, 0.5108], ["Se", "1a", 0.7728, 0.2282, 0.1783], ["S", "1a", 0.5772, 0.8123, 0.8314], ["S", "1a", 0.5829, 0.811, 0.3437], ["S", "1a", 0.7697, 0.1977, 0.6795]], "relaxed_in": "r²SCAN+rVV10", "starting_structure": "a guess, made by putting other elements into another crystal's structure, and relaxing or resizing it with learned potentials"}, "values": {"net_doping_per_cm3": [1e+18, 1e+19, 1e+20, 1e+21], "seebeck_coefficient_microvolt_per_K": {"300 K": [-532, -337, -166, -71], "600 K": [-660, -462, -274, -128], "900 K": [-735, -537, -342, -170]}, "seebeck_coefficient_with_scattering_by_density_of_states_microvolt_per_K": {"300 K": [-452, -257, -93, -9], "600 K": [-558, -361, -174, -40], "900 K": [-629, -431, -238, -79]}, "seebeck_coefficient_by_axis_microvolt_per_K": {"best conducting": {"300 K": [-505, -311, -185, -77], "600 K": [-683, -485, -294, -139], "900 K": [-751, -553, -357, -179]}, "second": {"300 K": [-559, -363, -143, -61], "600 K": [-630, -433, -247, -112], "900 K": [-708, -510, -317, -152]}, "third": {"300 K": [-534, -339, -164, -62], "600 K": [-653, -456, -266, -119], "900 K": [-728, -530, -336, -167]}}, "conductivity_over_relaxation_time_1e18_per_ohm_m_s": {"300 K": [0.033, 0.33, 3.3, 27], "600 K": [0.029, 0.29, 2.9, 24], "900 K": [0.025, 0.25, 2.4, 21]}, "conductivity_over_relaxation_time_by_axis_1e18_per_ohm_m_s": {"best conducting": {"300 K": [0.043, 0.42, 4.5, 46], "600 K": [0.044, 0.44, 4.4, 42], "900 K": [0.04, 0.4, 4.0, 37]}, "second": {"300 K": [0.04, 0.4, 3.7, 22], "600 K": [0.03, 0.3, 2.8, 20], "900 K": [0.022, 0.22, 2.1, 17]}, "third": {"300 K": [0.016, 0.16, 1.6, 12], "600 K": [0.014, 0.14, 1.4, 11], "900 K": [0.012, 0.12, 1.1, 9.5]}}, "fermi_level_above_the_conduction_band_bottom_eV": {"300 K": [-0.09, -0.03, 0.05, 0.2], "600 K": [-0.25, -0.13, 0.0, 0.17], "900 K": [-0.45, -0.27, -0.08, 0.13]}, "conductivity_mass_in_electron_masses": {"300 K": [0.86, 0.86, 0.86, 1.1], "600 K": [0.96, 0.96, 0.98, 1.2], "900 K": [1.1, 1.1, 1.2, 1.3]}, "seebeck_mass_in_electron_masses": {"300 K": [1.3, 1.4, 1.5, 2.4], "600 K": [1.8, 1.8, 1.9, 2.5], "900 K": [2.2, 2.2, 2.2, 2.5]}, "highest_power_factor_over_relaxation_time_1e10_W_per_m_K2_s": {"300 K": 13, "600 K": 40, "900 K": 61}, "doping_at_that_power_factor_per_cm3": {"300 K": 1e+21, "600 K": 1e+21, "900 K": 1e+21}, "seebeck_coefficient_at_that_power_factor_microvolt_per_K": {"300 K": -71, "600 K": -128, "900 K": -170}, "with_a_coefficient_of_at_least_100_microvolt_per_K": {"highest_power_factor_over_relaxation_time_1e10_W_per_m_K2_s": {"300 K": 11}, "doping_at_that_power_factor_per_cm3": {"300 K": 4e+20}, "seebeck_coefficient_at_that_power_factor_microvolt_per_K": {"300 K": -101}}, "gap_of_these_bands_eV": 2.18}, "ground_state": {"method": "r²SCAN+rVV10", "program": "dft", "energy_above_hull_meV_per_atom": 42, "magnetic_order": "none"}, "notes_on_the_results": {"notes": ["The bands are r²SCAN's, corrected by a fit to HSE06's own levels at 75 k-points. Near the edges the fit misses a point that is left out of it by about 6 meV, on average.", "The bands have a gap of 2.18 eV, against a gap of 1.59 eV in r²SCAN with spin–orbit coupling.", "Within 0.3 eV of their bottom, the conduction bands have minima at Γ (one valley), at a point near k = (0.33, 0.33, 0) (2 valleys, 0.04 eV higher) and at Γ (one valley, 0.17 eV higher). Here k is in the reciprocal axes of the conventional cell. Valleys with a barrier of under 15 meV between them count as one. Where two bands cross, the interpolation can make the crossing look like a valley.", "The sums count the calculated bands' states within 1.2 eV of the band edges, with BoltzTraP2's limit on the Fermi function's argument (fd._FD_XMAX) set to 60. For the second set, our script finds the mean squared velocity at each energy in bins of 0.005 meV, on up to eight randomly shifted k-meshes.", "BoltzTraP2 interpolated the bands from 4,836 k-points that symmetry leaves distinct, and misses further points near the edges by about 1 meV. The crystal's lattice planes lie up to 9.4 Å apart, so each k-point near a band edge was put on a line of 16 across the zone, at right angles to those planes. As a check, the sums were repeated with lines of half as many, and with a Fourier series that is smoother from one line to the next, each time with other random shifts. That changes the given tables of Seebeck coefficients and conductivities by 3% or less, with a coefficient's size taken as at least 86 μV/K and at most 500.", "The highest power factor is sought among the dopings of 10¹⁷ to 10²¹ per cm³ that give the coefficient the carriers' own sign, and leave the Fermi level within 0.5 eV of the gap. At 300, 600 and 900 K it is still rising at one of those limits. At 300 K its coefficient is under 100 μV/K in size, so the carriers' own conduction of heat would leave a poor thermoelectric."]}, "run_times": {"this_property": ["r²SCAN single point, 2 runs (6 atoms): 10 s (60 k-points) and 21 s (252 k-points) on 4 vCPUs (AMD EPYC).", "r²SCAN single point with band energies, 5 runs (6 atoms, 60 k-points): from 11 s (bands at 15 k-points) to 26 s (bands at 205 k-points) on 4 vCPUs (AMD EPYC), summing to 83 s.", "r²SCAN+SOC single point with band energies, 8 runs (6 atoms, 60 k-points): from 8 s (bands at 26 k-points) to 30 s (bands at 152 k-points) on 16 vCPUs, summing to 2.6 min.", "Gaussian-process model of a hybrid's correction to the bands, 4 runs: 2 to 4 s each on 4 vCPUs (AMD EPYC), summing to 12 s.", "HSE06+SOC single point with band energies, 3 runs (6 atoms, 50 k-points, light settings): from 68 s (bands at 15 k-points) to 90 s (bands at 19 k-points) on 16 vCPUs (AMD EPYC), summing to 3.9 min.", "r²SCAN+SOC single point with band energies, 22 runs (6 atoms, 60 k-points): from 42 s (bands at 190 k-points) to 70 s (bands at 189 k-points) on 16 vCPUs (Intel Xeon), summing to 21 min.", "BoltzTraP2, band interpolation and Boltzmann transport, 2 runs (6 atoms, 18 bands, 4,836 irreducible k-points): 5.1 to 5.3 min each on 16 vCPUs.", "BoltzTraP2, band interpolation and Boltzmann transport (6 atoms, 18 bands, 2,420 irreducible k-points): 53 s on 4 vCPUs (AMD EPYC).", "BoltzTraP2, band interpolation and search for valleys (6 atoms, 18 bands, 674 irreducible k-points): 12 s on 4 vCPUs (AMD EPYC).", "Together these used 10 vCPU-hours."]}}